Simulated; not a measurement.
{"formula": "Ag2PbMgF6", "space_group": "P2_1/c", "property": "relaxed structure and formation energy", "method": {"name": "r²SCAN", "program": "dft", "known_error": "On oxides and halides in our tests, it missed measured formation enthalpies by 0.07 eV per atom and volumes by 1% on average. Its competing phases and elements may have used any of our builds. Put on one zero, their energies agreed within 0.13 meV per atom in nine of ten, but about one magnetic run in fifty ended in another state."}, "notes": ["A learned potential took the relaxation's first steps, and DFT finished it. No distortion of lower symmetry was looked for, except any that an order of spins or orbitals brings, so the crystal may be unstable against one.", "The values with spin–orbit coupling rest on a further run, with no atom moved. All the others leave it out. In our tests on four compounds of Pb, formation energies lay 0.12 eV per atom below measured enthalpies on average without the coupling, and 0.03 below with it.", "The hull is built from a list of measured and predicted phases of these elements, in the same method. Most of those were relaxed by a learned potential and then loosely by DFT, which in a few left the potential's cell as it was.", "In our tests the cohesive energies of 22 transition metals missed by 0.4 eV per atom on average, and a compound carries its elements' errors in proportion.", "Without spin–orbit coupling, which lowers free atoms of Tl, Pb, Bi and Po, the cohesive energy is too high.", "A label such as F1 counts that element's sites, in the structure's order.", "The formation energy is relative to fcc Ag, fcc Pb, hcp Mg and F₂ molecules.", "Our list of phases has no other structure of this formula, so none was compared.", "r²SCAN puts Cu's and Ag's filled d levels too high, so such a compound's gap is typically 1 to 2 eV too narrow, and can close.", "With spin–orbit coupling a gap in r²SCAN is usually too narrow, so it needn't be nearer the real one than the gap without."], "values": {"formation_energy_eV_per_atom": -2.346, "energy_above_hull_meV_per_atom": 41, "cohesive_energy_eV_per_atom": 3.9, "band_gap_eV": 3.7, "gap_is_direct": false, "least_direct_gap_eV": 3.78, "density_g_per_cm3": 6.44, "volume_Å3_per_atom": 14.48, "magnetic_order": "none", "formation_energy_with_spin_orbit_eV_per_atom": -2.306, "band_gap_with_spin_orbit_eV": 3.46, "least_direct_gap_with_spin_orbit_eV": 3.53, "dimensions_of_bonding": 3, "is_polar": false, "nearest_neighbours_Å": {"Mg–F": 1.98, "Ag–F": 2.39, "Pb–F": 2.42}, "neighbours": {"Ag": "6 F at 2.39 to 2.69 Å [1 more F at 2.99 Å]", "Pb": "6 F (2 at 2.42 and 4 at 2.46 Å) [PbF₆ octahedron, angles 86 to 94°]", "Mg": "6 F (2 at 1.98, 2 at 2.00 and 2 at 2.01 Å) [MgF₆ octahedron]", "F1": "1 Mg at 2.01 Å, 2 Ag at 2.42 and 2.46 Å and 1 Pb at 2.46 Å", "F2": "1 Mg at 1.98 Å, 2 Ag at 2.39 and 2.65 Å and 1 Pb at 2.42 Å", "F3": "1 Mg at 2.00 Å, 2 Ag at 2.41 and 2.69 Å and 1 Pb at 2.46 Å"}, "shortest_distances_of_other_pairs_Å": {"Ag–Mg": 3.33, "Ag–Pb": 3.34, "Ag–Ag": 4.0}, "lowest_mixture_of_other_formulas": [{"formula": "AgMgF3", "space_group": "R-3c", "share_of_atoms": 0.5, "formation_energy_eV_per_atom": -2.775, "structure_is_from": "the Materials Project"}, {"formula": "PbF2", "space_group": "Fm-3m", "share_of_atoms": 0.3, "formation_energy_eV_per_atom": -2.557, "structure_is_from": "the Materials Project"}, {"formula": "AgF", "space_group": "P6_3/mmc", "share_of_atoms": 0.2, "formation_energy_eV_per_atom": -1.159, "structure_is_from": "our own calculations"}], "energy_above_that_mixture_meV_per_atom": 41}, "structure": {"cell": {"a": 5.799, "b": 5.988, "c": 10.087, "beta": 124.23}, "sites": [["Ag", "4e", 0.2729, 0.0658, 0.7509], ["Pb", "2a", 0, 0, 0], ["Mg", "2d", 0.5, 0, 0.5], ["F", "4e", 0.1538, 0.0519, 0.2805], ["F", "4e", 0.2897, 0.6717, 0.0661], ["F", "4e", 0.4117, 0.2201, 0.0704]], "relaxed_in": "r²SCAN", "before_relaxation": {"source": "a calculated one from the Alexandria database", "space_group": "P2_1/c", "cell": {"a": 5.888, "b": 6.09, "c": 10.286, "beta": 124.24}, "sites": [["Ag", "4e", 0.2701, 0.0642, 0.7496], ["Pb", "2a", 0, 0, 0], ["Mg", "2d", 0.5, 0, 0.5], ["F", "4e", 0.1538, 0.0539, 0.2793], ["F", "4e", 0.2883, 0.6745, 0.0637], ["F", "4e", 0.408, 0.2224, 0.0709]]}}, "notes_on_the_results": {"notes": ["Through its 6 F, Ag shares edges with 2 Ag, 2 Pb and 2 Mg, and corners with 2 Ag (Ag–F–Ag 126°), 2 Pb and 2 Mg. Through its 6 F, Pb shares edges with 4 Ag, and corners with 4 Ag and 6 Mg. Through its 6 F, Mg shares edges with 4 Ag, and corners with 4 Ag and 6 Pb.", "The AgF in the mixture lies 20 meV per atom below a measured form, which is in space group Fm-3m (COD 9008598).", "No moments survive from a start with parallel spins.", "The band gap is indirect, from the zone-boundary point k = (0.5, 0, 0) to the zone-boundary point k = (0, 0.5, 0.5). The least direct gap lies at the zone-boundary point k = (0.5, 0, 0). Here k is in the reciprocal axes of the conventional cell."]}, "run_times": {"relaxation_and_ground_state": ["The learned potential PET-MAD, first guess at the structure, which DFT may not use (20 atoms): 20 s on 4 vCPUs (AMD EPYC).", "r²SCAN single point, 2 runs (20 atoms): 12 s (24 k-points) and 21 s (36 k-points, spin-polarised) on 4 vCPUs (Intel Xeon).", "r²SCAN single point (20 atoms, 140 k-points): 12 s on 16 vCPUs (Intel Xeon).", "r²SCAN relaxation (20 atoms, 36 k-points, 6 steps): 13 s on 16 vCPUs (Intel Xeon).", "r²SCAN single point with band energies, 2 runs (20 atoms, 36 k-points): 5 s (bands at 39 k-points) and 11 s (bands at 97 k-points) on 16 vCPUs.", "r²SCAN+SOC single point with band energies, 2 runs (20 atoms, 24 k-points): 8 s (bands at 13 k-points) and 23 s (with a search for the band edges over many further k-points) on 16 vCPUs.", "Together these used 23 vCPU-minutes."]}}